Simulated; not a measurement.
{"formula": "CsRb2YCl6", "space_group": "P2_1/c", "property": "orbital make-up of the electronic states", "method": {"name": "r²SCAN+rVV10, with Löwdin's projections of the states", "program": "our DFT code", "known_error": "In our tests on 61 crystals, our DFT code and VASP agreed within 0.05 eV on a centre and 1 point on a share nine times in ten, but another choice of orbitals often changes a share by 10 to 60% of itself, and typically moves a centre by 0.1 eV, or by 0.3 for an early metal's d and 0.7 for a metal's p."}, "notes": ["Our DFT code projects the states on free atoms' orbitals, made orthogonal by Löwdin's method, and our own script averages over energy, so counts and shares are approximate.", "A shell's centre is the mean energy of the middle 80% of its filled states, over all its element's atoms, and its marks are the means around their 10% and 90% points. Its count includes its share of the bonds, so a formally empty shell has one too.", "Energies are from the valence-band top, and states are counted down to −17 eV. A shell may have gaps between its marks, so its centre is a mean and needn't be a level. Weight in a distant band can pull a mark far out, and the centre too.", "The shares of the highest filled and the lowest empty state are means over any states that are degenerate with them. Those within 0.3 eV can differ, since a flatter band nearby can outweigh that state.", "The rest of the states lies in shells that aren't named, such as most elements' outer s, or in no orbital, as between the atoms. Most metals' empty p shells aren't projected on, so their neighbours' counts and shares take in part of that weight.", "The empty d shell of Cs isn't projected on, so the other atoms' shares take in part of that weight.", "The d shell of Y is wide enough to take in part of the neighbours' states, so its weight in the filled states can be too high.", "These states are calculated without spin–orbit coupling, which would split Cs 5p and Rb 4p.", "The remaining notes are on the crystal's structure and ground state.", "The gap of a halide in r²SCAN+rVV10 is typically 25 to 35% too narrow, by our tests."], "structure": {"cell": {"a": 7.643, "b": 8.411, "c": 12.624, "beta": 122.26}, "sites": [["Cs", "2a", 0, 0, 0], ["Rb", "4e", 0.2046, 0.0777, 0.7384], ["Y", "2d", 0.5, 0, 0.5], ["Cl", "4e", 0.1702, 0.1618, 0.4518], ["Cl", "4e", 0.263, 0.7427, 0.4057], ["Cl", "4e", 0.4297, 0.0817, 0.2792]], "relaxed_in": "r²SCAN+rVV10", "starting_structure": "a calculated one from the Alexandria database"}, "values": {"filled_shells": {"Cs 5p": {"electrons_per_atom": 6.0, "centre_eV": -5.91, "lower_mark_eV": -6.0, "upper_mark_eV": -5.6}, "Rb 4p": {"electrons_per_atom": 6.0, "centre_eV": -8.35, "lower_mark_eV": -8.4, "upper_mark_eV": -8.3}, "Y 4d": {"electrons_per_atom": 1.6, "centre_eV": null, "lower_mark_eV": null, "upper_mark_eV": -1.1}, "Cl 3p": {"electrons_per_atom": 5.6, "centre_eV": -0.84, "lower_mark_eV": -1.6, "upper_mark_eV": -0.2}}, "shares_within_0.3_eV_of_the_valence_band_top_percent": {"Cl 3p": 98, "the rest": 1}, "shares_within_0.3_eV_of_the_conduction_band_bottom_percent": {"Y 4d": 78, "Cl 3p": 9, "the rest": 13}, "shares_of_the_highest_filled_state_percent": {"Cl 3p": 98, "the rest": 1}, "shares_of_the_lowest_empty_state_percent": {"Y 4d": 73, "Cl 3p": 5, "the rest": 22}}, "ground_state": {"method": "r²SCAN+rVV10", "program": "our DFT code", "energy_above_hull_meV_per_atom": 34, "magnetic_order": "none"}, "notes_on_the_results": {"notes": ["Part of Y 4d lies far down, among the s bands, which pull its lower mark down to −13.0 eV, and can pull its centre too, which comes out at −2.91 eV, so neither is given as a value.", "The highest energy at which Cs 5p holds most of the states is −5.84 eV, and the next band begins 3.80 eV above that. The highest energy at which Rb 4p holds most of the states is −8.24 eV, and the next band begins 2.25 eV above that."]}, "run_times": {"this_property": ["Our DFT code, r²SCAN+rVV10 single point with density of states (20 atoms, 36 k-points, 336-point k-mesh for the density of states): 89 s on 16 vCPUs (Intel Xeon)."]}}